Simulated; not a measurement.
{"formula": "Ba2(NO3)(OH)3", "space_group": "P-62m", "property": "band gap", "method": {"name": "HSE06, without phonons or spin–orbit coupling, but for the values that name the coupling", "program": "dft"}, "notes": ["The nitrate ion also absorbs light near 4.1 eV, by an excitation within the ion, which a band gap leaves out (in water at 303 nm: Holliman et al., 2017, Sci. Rep. 7, 11105)."], "values": {"band_gap_eV": 4.57, "gap_type": "direct", "valence_top_at": "A", "conduction_bottom_at": "A", "least_direct_gap_eV": 4.57, "band_gap_with_spin_orbit_eV": 4.54}, "structure": {"cell": {"a": 6.94, "c": 3.809}, "sites": [["Ba", "2c", "1/3", "2/3", 0], ["N", "1a", 0, 0, 0], ["H", "3g", 0.3092, 0, 0.5], ["O", "3f", 0.8194, 0, 0], ["O", "3g", 0.4484, 0, 0.5]], "relaxed_in": "r²SCAN", "starting_structure": "a measured one from the Crystallography Open Database"}, "ground_state": {"method": "r²SCAN", "program": "dft", "energy_above_hull_meV_per_atom": 0, "band_gap_eV": 3.24, "magnetic_order": "none"}, "notes_on_the_results": {"notes": ["The gap with spin–orbit coupling is HSE06's, less the 0.03 eV that the coupling takes from the gap in r²SCAN on this structure."], "on_the_method": {"known_error": "In our tests on crystals other than halides to which it gave 4 to 6 eV, HSE06 missed 14 measured band gaps by 0.4 eV on average, nearly always too narrow, and 28 edges of absorption by as much, either way."}}, "run_times": {"this_property": ["HSE06 single point with band energies (12 atoms, 45 k-points, bands at 5 k-points): 15 s on 16 vCPUs (AMD EPYC).", "r²SCAN+SOC single point with band energies (12 atoms, 96 k-points, with a search for the band edges over many further k-points): 15 s on 16 vCPUs (AMD EPYC).", "Together these used 8.0 vCPU-minutes.", "Of these, the runs added for a study of the band edges with spin–orbit coupling (methods run: r²SCAN+SOC) used 4.0 vCPU-minutes.", "A calculation may also rest on runs that weren't added for it."]}}